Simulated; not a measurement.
{"formula": "C8H18N10S2", "space_group": "P-1", "property": "Bader charges", "method": {"name": "r²SCAN+rVV10, with Bader's analysis of the density", "program": "our DFT code", "known_error": "In our tests on over 100 crystals, our DFT code's and VASP's mean charges of an element differed by 0.01 e in the median, and by about 0.3 e at most, in perchlorates, where our DFT code's match a calculation with all the electrons."}, "notes": ["Sites are numbered by element in the order of the structure's list, and are given only where an element's atoms differ by 0.05 e or more.", "A Bader charge is not an oxidation state: in a salt it's usually smaller, and in an alloy it also counts how the atoms share the space.", "Our own script averages the atoms' charges, and gives any maximum of the density on a bond between two like atoms of a non-metal or metalloid to those atoms.", "The remaining notes are on the crystal's structure and ground state.", "In a crystal of molecules, the gap in r²SCAN+rVV10 was typically 35 to 45% narrower than by G₀W₀ in our tests."], "values": {"mean_charges_e": {"C": 0.21, "H": 0.11, "N": -0.46, "S": 0.41}, "charges_of_unlike_sites_e": {"C1": -0.19, "C2": -0.18, "C3": -0.2, "C4": 1.43, "N1": -0.53, "N2": -0.71, "N3": -0.19, "N4": -0.68, "N5": -0.19}, "mean_basin_volumes_Å3": {"C": 9.2, "H": 5.4, "N": 13.6, "S": 17.4}}, "structure": {"cell": {"a": 5.739, "b": 7.484, "c": 8.993, "alpha": 113.49, "beta": 97.4, "gamma": 99.4}, "sites": [["C", "2i", 0.1391, 0.0758, 0.3218], ["C", "2i", 0.2285, 0.7739, 0.5382], ["C", "2i", 0.2376, 0.8841, 0.8728], ["C", "2i", 0.2761, 0.5253, 0.1219], ["H", "2i", 0.0193, 0.9272, 0.2745], ["H", "2i", 0.1104, 0.7202, 0.4165], ["H", "2i", 0.1347, 0.8692, 0.9626], ["H", "2i", 0.2382, 0.1254, 0.4485], ["H", "2i", 0.2627, 0.0812, 0.2409], ["H", "2i", 0.3013, 0.039, 0.8926], ["H", "2i", 0.3228, 0.9307, 0.585], ["H", "2i", 0.352, 0.6766, 0.5336], ["H", "2i", 0.3845, 0.8088, 0.8734], ["N", "2i", 0.05, 0.4395, 0.0174], ["N", "2i", 0.3856, 0.4149, 0.1821], ["N", "2i", 0.391, 0.2842, 0.7252], ["N", "2i", 0.4122, 0.713, 0.1784], ["N", "2i", 0.4072, 0.4625, 0.7216], ["S", "2i", 0.0381, 0.7477, 0.6741]], "relaxed_in": "r²SCAN+rVV10", "starting_structure": "a measured one from the Crystallography Open Database"}, "ground_state": {"method": "r²SCAN+rVV10", "program": "our DFT code", "energy_above_hull_meV_per_atom": 305, "magnetic_order": "none"}, "run_times": {"this_property": ["Our DFT code, r²SCAN+rVV10 single point with Bader charges (38 atoms, 140 k-points): 19 s on 16 vCPUs (AMD EPYC)."]}}